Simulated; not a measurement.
{"material": "amorphous Ta₉₂Zr₈ oxide", "nominal_atomic_percent": {"O": 71.1, "Ta": 26.59, "Zr": 2.31}, "how_its_cells_were_made": "The learned potential PET-MAD-S 1.6 cooled 6 melts of about 98 atoms (starting temperature 3900 to 4400 K) at 85 to 97 K/ps, with its pressure corrected to DFT's, to 45% of their starting temperature, and then to 300 K in a few ps. VASP, in r²SCAN+rVV10 without spin, then relaxed each glass's atoms and volume at 0 K. Springs kept the hot anions from pairing. So fast a quench leaves more disorder than a real glass has, and the composition may really crystallise or unmix.", "cell": "Number 2 of 6. One cell's values scatter about the glass's.", "atoms_in_the_cell": {"O": 71, "Ta": 26, "Zr": 3}, "structure": {"method": "A learned potential's quench, last relaxed in r²SCAN+rVV10 by our DFT code.", "cubic_cell_side_angstrom": 11.113, "positions_angstrom": {"O": [[3.38, 6.79, 8.67], [1.81, 6.74, 10.9], [1.97, 9.32, 7.5], [3.63, 4.23, 0.24], [9.96, 5.91, 6.79], [6.03, 0.13, 10.32], [8.08, 7.57, 7.5], [2.08, 2.25, 1.46], [9.43, 8.11, 9.57], [3.49, 0.18, 0.15], [11.0, 1.66, 2.68], [8.61, 5.38, 0.88], [8.17, 2.64, 9.31], [5.28, 6.14, 10.38], [4.61, 10.85, 2.95], [10.65, 9.54, 2.21], [6.35, 8.99, 4.28], [8.41, 10.72, 3.69], [4.73, 6.64, 5.25], [2.69, 3.17, 3.98], [4.96, 4.62, 8.23], [1.63, 2.77, 6.53], [9.0, 7.59, 3.72], [1.85, 3.85, 8.89], [3.7, 9.15, 9.61], [9.73, 2.93, 0.36], [10.52, 2.67, 7.97], [10.9, 10.7, 4.68], [6.61, 3.81, 11.01], [10.14, 9.13, 7.33], [8.64, 10.25, 10.26], [6.84, 10.79, 1.7], [4.57, 4.95, 2.82], [7.98, 5.45, 9.19], [4.09, 4.13, 5.85], [0.49, 4.9, 4.8], [3.84, 0.97, 5.6], [2.12, 10.02, 5.15], [0.43, 0.41, 7.24], [8.47, 2.25, 3.17], [8.31, 8.59, 1.01], [10.24, 4.89, 9.61], [0.62, 9.34, 10.34], [0.47, 6.75, 8.7], [1.91, 10.79, 2.56], [5.5, 7.28, 7.64], [0.76, 4.59, 0.51], [2.06, 5.29, 2.63], [1.65, 7.9, 2.48], [8.93, 4.71, 4.51], [0.94, 1.75, 10.13], [4.61, 2.37, 9.59], [9.46, 1.84, 5.49], [6.92, 6.51, 2.53], [10.5, 0.21, 0.51], [7.3, 9.68, 6.69], [4.4, 2.28, 2.5], [6.34, 1.27, 4.52], [8.66, 0.22, 7.92], [7.17, 6.57, 5.26], [5.51, 8.57, 0.28], [2.71, 0.71, 8.3], [4.96, 10.93, 7.88], [7.54, 3.0, 6.64], [6.3, 3.97, 4.36], [10.49, 7.46, 0.78], [0.28, 8.19, 4.96], [2.33, 5.78, 6.56], [10.5, 5.97, 2.67], [6.73, 8.87, 9.29], [4.62, 9.17, 6.09]], "Ta": [[5.06, 4.23, 10.11], [8.79, 2.04, 7.7], [3.51, 10.51, 6.6], [6.89, 9.81, 0.11], [0.09, 1.89, 0.76], [4.16, 5.85, 7.03], [3.33, 0.66, 1.91], [1.19, 1.96, 8.26], [9.73, 0.92, 3.85], [3.16, 3.88, 2.07], [8.48, 4.16, 10.58], [5.92, 5.81, 3.92], [0.99, 5.2, 9.82], [10.15, 9.39, 0.2], [6.48, 10.71, 3.57], [8.43, 9.42, 8.3], [0.94, 9.35, 3.43], [0.89, 6.36, 1.56], [5.08, 7.82, 9.59], [0.44, 9.88, 6.37], [4.37, 0.54, 9.52], [2.02, 4.19, 5.48], [8.05, 3.18, 4.75], [8.79, 6.98, 1.99], [9.42, 6.49, 8.46], [6.43, 8.13, 6.08]], "Zr": [[4.65, 2.49, 4.64], [1.88, 8.22, 9.25], [10.21, 6.38, 4.86]]}}, "density": {"method": "The volume that VASP's r²SCAN+rVV10 gave after the learned potential's quench.", "known_error": "It was 4% from the measured density (root mean square) in 45 oxide glasses and dense films.", "g_per_cm3": 7.4}, "thermal_conductivity": {"method": "Calculated by the harmonic theory of Allen and Feldman, in r²SCAN+rVV10 without spin, by our plane-wave PAW DFT code. That relaxed the cell's atoms again at its volume, to 0.003 eV/Å, and found its force constants by perturbation theory, at 500 eV and Γ. They were interpolated to 4×4×4 wavevectors, with the long-ranged forces of the Born charges. A mode's diffusivity sums its couplings to the others by the heat flux, and we gave that sum's delta function a Gaussian's standard deviation of 1.1 meV, which is four spacings of the lower half of the modes. The modes have Bose–Einstein statistics, and the structure is frozen at every temperature. Anharmonicity, the long free paths of sound waves, any electrons' heat and a film's interfaces are left out.", "known_error": "It usually reads low, and it failed its check on films. For about 55 bulk oxide glasses at room temperature, it gave a median 0.8 of the measured value, and 0.65 to 1.1 for eight in ten. About a quarter of those were measured as diffusivities, which we multiplied by our own heat capacities. For 19 oxide and nitride films the median was 0.8 too, but that range was 0.5 to 1.6, and it predicted the changes between one laboratory's films no better than assuming none. In–Zn and In–Ga–Zn oxides read 0.45 to 0.75, and no oxide of Hf or Zr could be checked. Other temperatures are nearly unchecked, and the cold values can be much lower still, as Si₃N₄'s was at 100 K.", "at_300_k_w_per_m_k": 0.729, "along_x_y_and_z_at_300_k_w_per_m_k": [0.719, 0.711, 0.757], "by_temperature_w_per_m_k": {"100 K": 0.381, "150 K": 0.515, "200 K": 0.61, "250 K": 0.679, "300 K": 0.729, "400 K": 0.795, "500 K": 0.834, "600 K": 0.858}}, "dielectric_response": {"method": "Perturbation theory in r²SCAN+rVV10 by our DFT code, on a shifted 2×2×2 mesh, with the ions' part from the harmonic modes at Γ. One soft mode can dominate that part in a cell.", "known_error": "These weren't themselves checked against measurements. In 356 oxide cells both constants were a median 2% above those of a method in VASP, whose static constant erred by about 25% against measured oxides. That one was 1.6 to 1.8 times too high for five of nine films with much La or Zr, and only 0.4 to 0.6 of the four highest measured constants, those of Nb₂O₅, SrTa₂O₆, LaLuO₃ and a bismuth borate.", "electronic_dielectric_constant": 4.4, "static_dielectric_constant": 21.4, "mean_born_charges_e": {"O": -2.55, "Ta": 6.29, "Zr": 5.77}}, "run_times": ["r²SCAN+rVV10 relaxation, perturbation theory with a field and Allen–Feldman sums in our DFT code (100 atoms): 606 s on 16 vCPUs (AMD EPYC)."]}